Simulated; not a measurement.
{"formula": "ScRh3", "space_group": "Pm-3m", "property": "relaxed structure and ground state", "method": {"name": "r²SCAN", "program": "VASP 6.6.1", "in_general": "The crystal is relaxed with density functional theory in VASP, a plane-wave PAW code, using r²SCAN, a meta-GGA functional, with spin. DFT starts from a learned potential's guess (PET-MAD or PET-OMat) where that lies near the starting structure, and from the starting structure too where the guess goes far. A few collinear magnetic orders are tried wherever a moment survives, and the relaxation keeps the starting symmetry unless such an order lowers it. All this is at 0 K, for perfectly ordered crystals, without zero-point energy, spin–orbit coupling, a Hubbard U or long-range dispersion forces. VASP gives the energies, forces and stresses, and our own optimiser moves the atoms and the cell, with the stress corrected for the finite cutoff."}, "values": {"volume_Å3_per_atom": 14.8, "density_g_per_cm3": 9.92, "formation_energy_eV_per_atom": -0.648, "cohesive_energy_eV_per_atom": 5.72, "band_gap_eV": 0.0, "magnetic_order": "none"}, "structure": {"cell": {"a": 3.897}, "sites": [["Sc", "1a", 0, 0, 0], ["Rh", "3c", 0, 0.5, 0.5]], "relaxed_in": "r²SCAN", "starting_structure": "a measured one from the Crystallography Open Database", "before_relaxation": {"space_group": "Pm-3m", "cell": {"a": 3.9}, "sites": [["Sc", "1a", 0, 0, 0], ["Rh", "3c", 0, 0.5, 0.5]]}}, "measured": ["Measured at an unlisted temperature: a = 3.900 Å (Dwight et al., Acta Crystallographica 14, 75, 1961; COD 2310176). The relaxed volume is 0.2% smaller."], "notes_on_the_results": {"notes": ["Relaxed ScRh₃: space group Pm-3m, 4 atoms in the primitive cell, 14.80 Å³ per atom, 9.92 g/cm³", "Neighbours: Sc has 12 Rh at 2.76 Å [cuboctahedron]. Rh has 4 Sc at 2.76 Å and 8 Rh at 2.76 Å [cuboctahedron]. The shortest Sc–Sc distance is 3.90 Å.", "Formation energy: −0.648 eV per atom, from hcp Sc (space group P6_3/mmc, ferromagnetic in r²SCAN, unlike the real metal; the moments lower it by about 40 meV per atom) and fcc Rh (space group Fm-3m).", "Cohesive energy: 5.72 eV per atom, from free atoms. The elements' own are Sc 4.02, Rh 5.42. These all leave out spin–orbit coupling, which usually lowers a free atom's energy more than a bound one's, and so would probably lower the crystal's cohesive energy by up to about 0.14 eV per atom.", "Magnetism: no moments. No lower state came from starting with parallel spins.", "Band gap (r²SCAN): none, so it is a metal. The density of states at the Fermi level, averaged over about 0.1 eV, is 0.85 per eV per atom."]}, "run_times": {"this_calculation": ["VASP, r²SCAN single point, 3 runs (4 atoms, light settings): from 18 s (500 k-points) to 35 s (500 k-points, spin-polarised) on 4 vCPUs (AMD EPYC), summing to 72 s.", "The learned potential PET-OMat, finite-difference Hessian to precondition DFT's relaxation, 2 runs (4 atoms): 19 s each on 4 vCPUs (AMD EPYC).", "VASP, r²SCAN relaxation (4 atoms, 500 k-points, 2 steps): 36 s on 4 vCPUs (AMD EPYC).", "VASP, r²SCAN relaxation (4 atoms, 2,048 k-points, 2 steps): 1.7 min on 16 vCPUs (AMD EPYC).", "VASP, r²SCAN single point with band energies (4 atoms, 686 k-points, bands at 85 k-points): 46 s on 4 vCPUs (AMD EPYC).", "Together these used 39 vCPU-minutes."]}}